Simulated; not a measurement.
{"formula": "BPO4", "space_group": "I-4", "property": "relaxed structure and ground state", "method": {"name": "revPBE", "program": "dft", "in_general": "The crystal is relaxed with density functional theory in a plane-wave PAW code, using revPBE, a GGA functional, with spin. DFT starts from a learned potential's guess (PET-MAD or PET-OMat) where that lies near the starting structure, and from the starting structure too where the guess goes far. A few collinear magnetic orders are tried wherever a moment survives, and the relaxation keeps the starting symmetry unless such an order lowers it. All this is at 0 K, for perfectly ordered crystals, without zero-point energy, spin–orbit coupling, a Hubbard U or long-range dispersion forces."}, "structure": {"cell": {"a": 4.486, "c": 6.743}, "sites": [["B", "2a", 0, 0, 0], ["P", "2c", 0, 0.5, 0.25], ["O", "8g", 0.1279, 0.2416, 0.1231]], "relaxed_in": "revPBE", "starting_structure": "a measured one from the Crystallography Open Database", "before_relaxation": {"space_group": "I-4", "cell": {"a": 4.332, "c": 6.64}, "sites": [["B", "2a", 0, 0, 0], ["P", "2c", 0, 0.5, 0.25], ["O", "8g", 0.138, 0.24, 0.119]]}}, "values": {"volume_Å3_per_atom": 11.31, "density_g_per_cm3": 2.59, "formation_energy_eV_per_atom": -2.134, "band_gap_eV": 7.3, "least_direct_gap_eV": 7.39, "magnetic_order": "none"}, "measured": ["Measured at an unlisted temperature: a = 4.332 Å and c = 6.640 Å (Zeitschrift für Physikalische Chemie, Abteilung B: Chemie der Elementarprozesse, Aufbau der Materie 24, 215, 1934; COD 1010299). Cells that old were often given in kX units, and so may be 0.2% too short. The relaxed volume is 8.9% larger. In the measured cell, the relaxed fractional coordinates put every atom within 0.06 Å of its measured place."], "notes_on_the_results": {"notes": ["Relaxed BPO₄: space group I-4, 6 atoms in the primitive cell, 11.31 Å³ per atom, 2.59 g/cm³", "Neighbours: B has 4 O at 1.48 Å. P has 4 O at 1.55 Å. O has 1 B at 1.48 Å and 1 P at 1.55 Å (B–O–P 135°).", "Formation energy: −2.134 eV per atom, from α-rhombohedral B (space group R-3m), black P (space group Cmce; measured enthalpies usually start from red P or else from white P, which lies higher) and O₂ molecules.", "Magnetism: no moments survive from a start with parallel spins.", "Band gap (revPBE): 7.30 eV, indirect, from the zone-boundary point k = (0, 0, 1) to Γ. The least direct gap is 7.39 eV, at Γ. Here k is in the reciprocal axes of the conventional cell."]}, "run_times": {"this_calculation": ["revPBE single point, 2 runs (6 atoms): 2 s (576 k-points) and 5 s (144 k-points, spin-polarised) on 4 vCPUs (AMD EPYC).", "revPBE relaxation (6 atoms, 144 k-points, 8 steps): 6 s on 4 vCPUs (AMD EPYC).", "revPBE single point with band energies, 3 runs (6 atoms, 5×5×5 k-mesh): from 2 s (bands at 22 k-points) to 5 s (bands at 128 k-points) on 4 vCPUs (AMD EPYC), summing to 9 s.", "Together these used 88 vCPU-seconds."]}}